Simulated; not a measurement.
{"formula": "Y2NbRu3", "space_group": "Cmmm", "property": "Mössbauer parameters", "of": {"nucleus": "99Ru"}, "method": {"name": "r²SCAN", "program": "dft", "known_error": "In our tests its isomer shifts missed 11 measured ones by 0.06 mm/s on average, of a range of 1.9."}, "notes": ["The parameters are for atoms at rest. Velocities are for the γ ray of 89.4 keV. The coupling is eQVzz, for the excited level's tabulated quadrupole moment Q of +231 mb (Stone, IAEA, INDC(NDS)-0833, 2021). A site's number counts its element's sites in the structure's order.", "The isomer shift is against Ru metal, from the density at the nucleus by a straight line that is fitted to the measured shifts of 11 sites. Four of those are complex ions, which we calculated in salts of our own choice. We haven't compared this nucleus's calculated couplings with measured ones."], "values": {"sites": {"Ru1": {"isomer_shift_mm_per_s": -0.12, "quadrupole_coupling_mm_per_s": 0.15, "Vzz_1e21_V_per_m2": 1.99, "asymmetry": 0.15, "Vzz_axis": "along a"}, "Ru2": {"isomer_shift_mm_per_s": -0.09, "quadrupole_coupling_mm_per_s": -0.16, "Vzz_1e21_V_per_m2": -2.01, "asymmetry": 0.33, "Vzz_axis": "along a"}}, "mean_isomer_shift_mm_per_s": -0.1}, "structure": {"cell": {"a": 4.66, "b": 13.962, "c": 6.727}, "sites": [["Y", "2a", 0, 0, 0], ["Y", "2d", 0, 0, 0.5], ["Y", "4i", 0, 0.3341, 0], ["Nb", "4j", 0, 0.3318, 0.5], ["Ru", "4l", 0, 0.5, 0.2694], ["Ru", "8n", 0, 0.174, 0.2767]], "relaxed_in": "r²SCAN", "starting_structure": "a guess, made by putting other elements into a known structure and scaling its cell"}, "ground_state": {"method": "r²SCAN", "program": "dft", "energy_above_hull_meV_per_atom": 17, "magnetic_order": "none"}, "notes_on_the_results": {"notes": ["At Ru1, a coarser mesh of k-points changes the quadrupole coupling by 0.01 mm/s.", "At Ru2, a coarser mesh of k-points changes the quadrupole coupling by 0.01 mm/s.", "By Löwdin's projections, Ru1's d orbitals hold 7.48 electrons, and dxy + dx²−y² − (dxz + dyz)/2 − dz² is −0.08, with z along the axis of Vzz; Ru2's d orbitals hold 7.42 electrons, and dxy + dx²−y² − (dxz + dyz)/2 − dz² is +0.04, with z along the axis of Vzz. These counts move charge from anions to cations, so they compare only between sites with like neighbours, and to about 0.03 electron. A positive imbalance makes Vzz more positive, but uneven p orbitals, which aren't counted, often outweigh it.", "The remaining notes are on the crystal's structure and ground state.", "The crystal lies 17 meV per atom above another structure of this formula, one from our own calculations in space group Pmmm."]}, "run_times": {"this_property": ["r²SCAN single point with electric field gradients, 2 runs (12 atoms): 12 s (432 k-points) and 19 s (900 k-points) on 16 vCPUs (AMD EPYC).", "r²SCAN single point (12 atoms, 432 k-points): 16 s on 16 vCPUs (AMD EPYC).", "Together these used 13 vCPU-minutes."]}}